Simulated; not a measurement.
{"series": "A free film of a compound in the phase wurtzite (P6₃mc) with (0001) faces, 6 layers of cations thick, in a 2×2 cell, at its crystal's own lattice, with 3 × (OH⁻ added on the polarisation's positive face and H⁺ added on its negative one) in the cell", "what_changes": "the compound", "about": "These values are gathered from the members' own records, and the series may have further members that aren't given here. A pair of members is compared in the methods that have both. The methods disagree on it if two put it in opposite orders, each by more than any stated margin, and it's otherwise too close to tell if one is within that margin. Signs are counted likewise. A percentage is null where the mean size is within the margin. Agreement between methods doesn't show that they're right.", "quantities": [{"quantity": "the mean surface energy of its two faces, against free H2O at 0 K, in J/m²", "methods_and_checks": ["Single points, in VASP unless another code is named, on r²SCAN+rVV10 structures that the learned potential PET-MAD searched, at 0 K with static nuclei. One-shot HSE06 is HSE06's energy and levels on r²SCAN+rVV10's orbitals, without self-consistency. It hasn't been checked against measurements. A search with twice the effort, from another seed, found a lower form, by over 0.02 J/m², in 3 of 34 films with an ending or moved ions that keep their phase. The largest gain was 0.09 J/m², or 8% of their mean surface energy. The records give the forms so found, but a film with no such start may have missed as much."], "members": [{"member": "AlN", "note": "The bare film that its change counts from is only metastable, 0.69 J/m² over one that has left the phase, in r²SCAN+rVV10.", "r²SCAN+rVV10": -0.043, "r²SCAN": -0.151, "PBEsol": -0.11, "LDA": -0.228, "one-shot HSE06": -0.037, "HSE06": -0.042}, {"member": "GaN", "r²SCAN+rVV10": 0.317, "r²SCAN": 0.188, "PBEsol": 0.24, "LDA": 0.161, "one-shot HSE06": 0.291}, {"member": "ZnO", "note": "Its faces have over 11 μC/cm² of uncancelled charge. The gap of the film is closed in r²SCAN+rVV10, so electrons may have moved between its faces or into empty states. Its k-mesh is then too coarse, so its energies and the vacuum's step are unsure, and no band edge is given. The bare film that its change counts from is only metastable, 0.14 J/m² over one that has left the phase, in r²SCAN+rVV10."}], "agreement": {"margin": 0.02, "all methods": {"on_each_member's_sign": {"agree": 2, "disagree": 0}, "on_each_pair's_order": {"agree": 1, "disagree": 0}}, "r²SCAN against r²SCAN+rVV10": {"on_each_member's_sign": {"agree": 2, "disagree": 0}, "on_each_pair's_order": {"agree": 1, "disagree": 0}, "mean_difference": -0.118, "mean_absolute_difference_as_percent_of_the_mean_size": 65.8, "mean_absolute_difference_in_changes_between_members_as_percent_of_their_mean_size": 5.8}, "PBEsol against r²SCAN+rVV10": {"on_each_member's_sign": {"agree": 2, "disagree": 0}, "on_each_pair's_order": {"agree": 1, "disagree": 0}, "mean_difference": -0.072, "mean_absolute_difference_as_percent_of_the_mean_size": 40.0, "mean_absolute_difference_in_changes_between_members_as_percent_of_their_mean_size": 2.8}, "LDA against r²SCAN+rVV10": {"on_each_member's_sign": {"agree": 2, "disagree": 0}, "on_each_pair's_order": {"agree": 1, "disagree": 0}, "mean_difference": -0.17, "mean_absolute_difference_as_percent_of_the_mean_size": 94.7, "mean_absolute_difference_in_changes_between_members_as_percent_of_their_mean_size": 8.1}, "one-shot HSE06 against r²SCAN+rVV10": {"on_each_member's_sign": {"agree": 2, "disagree": 0}, "on_each_pair's_order": {"agree": 1, "disagree": 0}, "mean_difference": -0.01, "mean_absolute_difference_as_percent_of_the_mean_size": 8.9, "mean_absolute_difference_in_changes_between_members_as_percent_of_their_mean_size": 8.9}}}, {"quantity": "the film's energy over the compound's usual crystal, against free H2O at 0 K, in meV per cation", "methods_and_checks": ["Single points, in VASP unless another code is named, on r²SCAN+rVV10 structures that the learned potential PET-MAD searched, at 0 K with static nuclei. One-shot HSE06 is HSE06's energy and levels on r²SCAN+rVV10's orbitals, without self-consistency. It hasn't been checked against measurements. A search with twice the effort, from another seed, found a lower form, by over 0.02 J/m², in 3 of 34 films with an ending or moved ions that keep their phase. The largest gain was 0.09 J/m², or 8% of their mean surface energy. The records give the forms so found, but a film with no such start may have missed as much."], "members": [{"member": "AlN", "note": "The bare film that its change counts from is only metastable, 0.69 J/m² over one that has left the phase, in r²SCAN+rVV10.", "r²SCAN+rVV10": -7.5, "r²SCAN": -26.1, "PBEsol": -19.1, "LDA": -39.6, "one-shot HSE06": -6.5, "HSE06": -7.2}, {"member": "GaN", "r²SCAN+rVV10": 58.0, "r²SCAN": 34.3, "PBEsol": 43.9, "LDA": 29.4, "one-shot HSE06": 53.2}, {"member": "ZnO", "note": "Its faces have over 11 μC/cm² of uncancelled charge. The gap of the film is closed in r²SCAN+rVV10, so electrons may have moved between its faces or into empty states. Its k-mesh is then too coarse, so its energies and the vacuum's step are unsure, and no band edge is given. The bare film that its change counts from is only metastable, 0.14 J/m² over one that has left the phase, in r²SCAN+rVV10.", "r²SCAN+rVV10": 169.9, "r²SCAN": 152.5, "PBEsol": 140.9, "LDA": 141.4}], "agreement": {"margin": 3.0, "all methods": {"on_each_member's_sign": {"agree": 3, "disagree": 0}, "on_each_pair's_order": {"agree": 3, "disagree": 0}}, "r²SCAN against r²SCAN+rVV10": {"on_each_member's_sign": {"agree": 3, "disagree": 0}, "on_each_pair's_order": {"agree": 3, "disagree": 0}, "mean_difference": -19.9, "mean_absolute_difference_as_percent_of_the_mean_size": 25.4, "mean_absolute_difference_in_changes_between_members_as_percent_of_their_mean_size": 3.6}, "PBEsol against r²SCAN+rVV10": {"on_each_member's_sign": {"agree": 3, "disagree": 0}, "on_each_pair's_order": {"agree": 3, "disagree": 0}, "mean_difference": -18.2, "mean_absolute_difference_as_percent_of_the_mean_size": 23.2, "mean_absolute_difference_in_changes_between_members_as_percent_of_their_mean_size": 9.8}, "LDA against r²SCAN+rVV10": {"on_each_member's_sign": {"agree": 3, "disagree": 0}, "on_each_pair's_order": {"agree": 3, "disagree": 0}, "mean_difference": -29.7, "mean_absolute_difference_as_percent_of_the_mean_size": 37.9, "mean_absolute_difference_in_changes_between_members_as_percent_of_their_mean_size": 2.0}, "one-shot HSE06 against r²SCAN+rVV10": {"on_each_member's_sign": {"agree": 2, "disagree": 0}, "on_each_pair's_order": {"agree": 1, "disagree": 0}, "mean_difference": -1.9, "mean_absolute_difference_as_percent_of_the_mean_size": 8.9, "mean_absolute_difference_in_changes_between_members_as_percent_of_their_mean_size": 8.9}}}, {"quantity": "the film's gap, in eV", "methods_and_checks": ["Single points, in VASP unless another code is named, on r²SCAN+rVV10 structures that the learned potential PET-MAD searched, at 0 K with static nuclei. One-shot HSE06 is HSE06's energy and levels on r²SCAN+rVV10's orbitals, without self-consistency. The crystals' ionisation energies in HSE06, one-shot or self-consistent, against 9 from photoemission on oxides and GaN: 7% off on average (our mark is 10%), and 3 are too large in size; the changes between them are 71% off (mark 50%), and 24 of 27 go the right way. This missed our marks. A search with twice the effort, from another seed, found a lower form, by over 0.02 J/m², in 3 of 34 films with an ending or moved ions that keep their phase. The largest gain was 0.09 J/m², or 8% of their mean surface energy. The records give the forms so found, but a film with no such start may have missed as much. With hydrogen on the faces, the levels depend on which of several nearly tied arrangements is lowest. In 33 of our first 94 watered films with several forms, those within 0.1 eV of each other differed by over 0.5 eV in the vacuum's step, and by up to 1.9 eV, or 30% of an ionisation energy. One-shot gaps are wider than self-consistent ones by 10% in TiO2, 32% in CeO2, and within 5% of them in our other compounds that had both."], "members": [{"member": "AlN", "note": "The bare film that its change counts from is only metastable, 0.69 J/m² over one that has left the phase, in r²SCAN+rVV10.", "r²SCAN+rVV10": 2.98, "one-shot HSE06": 3.59, "HSE06": 3.52}, {"member": "GaN", "r²SCAN+rVV10": 2.24, "one-shot HSE06": 3.1}, {"member": "ZnO", "note": "Its faces have over 11 μC/cm² of uncancelled charge. The gap of the film is closed in r²SCAN+rVV10, so electrons may have moved between its faces or into empty states. Its k-mesh is then too coarse, so its energies and the vacuum's step are unsure, and no band edge is given. The bare film that its change counts from is only metastable, 0.14 J/m² over one that has left the phase, in r²SCAN+rVV10."}], "agreement": {"margin": 0.05, "all methods": {"on_each_member's_sign": {"agree": 2, "disagree": 0}, "on_each_pair's_order": {"agree": 1, "disagree": 0}}, "one-shot HSE06 against r²SCAN+rVV10": {"on_each_member's_sign": {"agree": 2, "disagree": 0}, "on_each_pair's_order": {"agree": 1, "disagree": 0}, "mean_difference": 0.735, "mean_absolute_difference_as_percent_of_the_mean_size": 28.2, "mean_absolute_difference_in_changes_between_members_as_percent_of_their_mean_size": 33.8}}}, {"quantity": "the crystal's ionisation energy through the film's faces, as their mean, in eV", "methods_and_checks": ["Single points, in VASP unless another code is named, on r²SCAN+rVV10 structures that the learned potential PET-MAD searched, at 0 K with static nuclei. One-shot HSE06 is HSE06's energy and levels on r²SCAN+rVV10's orbitals, without self-consistency. The crystals' ionisation energies in HSE06, one-shot or self-consistent, against 9 from photoemission on oxides and GaN: 7% off on average (our mark is 10%), and 3 are too large in size; the changes between them are 71% off (mark 50%), and 24 of 27 go the right way. This missed our marks. A search with twice the effort, from another seed, found a lower form, by over 0.02 J/m², in 3 of 34 films with an ending or moved ions that keep their phase. The largest gain was 0.09 J/m², or 8% of their mean surface energy. The records give the forms so found, but a film with no such start may have missed as much. With hydrogen on the faces, the levels depend on which of several nearly tied arrangements is lowest. In 33 of our first 94 watered films with several forms, those within 0.1 eV of each other differed by over 0.5 eV in the vacuum's step, and by up to 1.9 eV, or 30% of an ionisation energy. One-shot gaps are wider than self-consistent ones by 10% in TiO2, 32% in CeO2, and within 5% of them in our other compounds that had both."], "members": [{"member": "AlN", "note": "The bare film that its change counts from is only metastable, 0.69 J/m² over one that has left the phase, in r²SCAN+rVV10.", "r²SCAN+rVV10": 5.06, "one-shot HSE06": 5.62, "HSE06": 5.53}, {"member": "GaN", "r²SCAN+rVV10": 4.7, "one-shot HSE06": 5.25}, {"member": "ZnO", "note": "Its faces have over 11 μC/cm² of uncancelled charge. The gap of the film is closed in r²SCAN+rVV10, so electrons may have moved between its faces or into empty states. Its k-mesh is then too coarse, so its energies and the vacuum's step are unsure, and no band edge is given. The bare film that its change counts from is only metastable, 0.14 J/m² over one that has left the phase, in r²SCAN+rVV10."}], "agreement": {"margin": 0.05, "all methods": {"on_each_member's_sign": {"agree": 2, "disagree": 0}, "on_each_pair's_order": {"agree": 1, "disagree": 0}}, "one-shot HSE06 against r²SCAN+rVV10": {"on_each_member's_sign": {"agree": 2, "disagree": 0}, "on_each_pair's_order": {"agree": 1, "disagree": 0}, "mean_difference": 0.555, "mean_absolute_difference_as_percent_of_the_mean_size": 11.4, "mean_absolute_difference_in_changes_between_members_as_percent_of_their_mean_size": 2.8}}}, {"quantity": "the energy of the change from the bare film, against free H2O at 0 K, in eV for each pair of charges", "methods_and_checks": ["Single points, in VASP unless another code is named, on r²SCAN+rVV10 structures that the learned potential PET-MAD searched, at 0 K with static nuclei. One-shot HSE06 is HSE06's energy and levels on r²SCAN+rVV10's orbitals, without self-consistency. It hasn't been checked against measurements. A search with twice the effort, from another seed, found a lower form, by over 0.02 J/m², in 3 of 34 films with an ending or moved ions that keep their phase. The largest gain was 0.09 J/m², or 8% of their mean surface energy. The records give the forms so found, but a film with no such start may have missed as much."], "members": [{"member": "AlN", "note": "The bare film that its change counts from is only metastable, 0.69 J/m² over one that has left the phase, in r²SCAN+rVV10.", "r²SCAN+rVV10": -5.61, "r²SCAN": -5.521, "PBEsol": -5.161, "LDA": -5.462}, {"member": "GaN", "r²SCAN+rVV10": -4.662, "r²SCAN": -4.545, "PBEsol": -4.157, "LDA": -4.476}, {"member": "ZnO", "note": "Its faces have over 11 μC/cm² of uncancelled charge. The gap of the film is closed in r²SCAN+rVV10, so electrons may have moved between its faces or into empty states. Its k-mesh is then too coarse, so its energies and the vacuum's step are unsure, and no band edge is given. The bare film that its change counts from is only metastable, 0.14 J/m² over one that has left the phase, in r²SCAN+rVV10.", "r²SCAN+rVV10": -1.637, "r²SCAN": -1.565, "PBEsol": -1.364, "LDA": -1.37}], "agreement": {"margin": 0.03, "all methods": {"on_each_member's_sign": {"agree": 3, "disagree": 0}, "on_each_pair's_order": {"agree": 3, "disagree": 0}}, "r²SCAN against r²SCAN+rVV10": {"on_each_member's_sign": {"agree": 3, "disagree": 0}, "on_each_pair's_order": {"agree": 3, "disagree": 0}, "mean_difference": 0.0927, "mean_absolute_difference_as_percent_of_the_mean_size": 2.3, "mean_absolute_difference_in_changes_between_members_as_percent_of_their_mean_size": 1.1}, "PBEsol against r²SCAN+rVV10": {"on_each_member's_sign": {"agree": 3, "disagree": 0}, "on_each_pair's_order": {"agree": 3, "disagree": 0}, "mean_difference": 0.409, "mean_absolute_difference_as_percent_of_the_mean_size": 10.3, "mean_absolute_difference_in_changes_between_members_as_percent_of_their_mean_size": 5.8}, "LDA against r²SCAN+rVV10": {"on_each_member's_sign": {"agree": 3, "disagree": 0}, "on_each_pair's_order": {"agree": 3, "disagree": 0}, "mean_difference": 0.2, "mean_absolute_difference_as_percent_of_the_mean_size": 5.0, "mean_absolute_difference_in_changes_between_members_as_percent_of_their_mean_size": 3.0}}}, {"quantity": "the mean surface stress, in N/m", "methods_and_checks": ["Single points, in VASP unless another code is named, on r²SCAN+rVV10 structures that the learned potential PET-MAD searched, at 0 K with static nuclei. One-shot HSE06 is HSE06's energy and levels on r²SCAN+rVV10's orbitals, without self-consistency. It hasn't been checked against measurements. A search with twice the effort, from another seed, found a lower form, by over 0.02 J/m², in 3 of 34 films with an ending or moved ions that keep their phase. The largest gain was 0.09 J/m², or 8% of their mean surface energy. The records give the forms so found, but a film with no such start may have missed as much."], "members": [{"member": "AlN", "note": "The bare film that its change counts from is only metastable, 0.69 J/m² over one that has left the phase, in r²SCAN+rVV10.", "r²SCAN+rVV10": 2.84}, {"member": "GaN", "r²SCAN+rVV10": 1.61}, {"member": "ZnO", "note": "Its faces have over 11 μC/cm² of uncancelled charge. The gap of the film is closed in r²SCAN+rVV10, so electrons may have moved between its faces or into empty states. Its k-mesh is then too coarse, so its energies and the vacuum's step are unsure, and no band edge is given. The bare film that its change counts from is only metastable, 0.14 J/m² over one that has left the phase, in r²SCAN+rVV10."}]}, {"quantity": "the vacuum's level beside the polarisation's negative face, over that beside its positive one, in eV", "methods_and_checks": ["Single points, in VASP unless another code is named, on r²SCAN+rVV10 structures that the learned potential PET-MAD searched, at 0 K with static nuclei. One-shot HSE06 is HSE06's energy and levels on r²SCAN+rVV10's orbitals, without self-consistency. It hasn't been checked against measurements. A search with twice the effort, from another seed, found a lower form, by over 0.02 J/m², in 3 of 34 films with an ending or moved ions that keep their phase. The largest gain was 0.09 J/m², or 8% of their mean surface energy. The records give the forms so found, but a film with no such start may have missed as much. With hydrogen on the faces, the levels depend on which of several nearly tied arrangements is lowest. In 33 of our first 94 watered films with several forms, those within 0.1 eV of each other differed by over 0.5 eV in the vacuum's step, and by up to 1.9 eV, or 30% of an ionisation energy."], "members": [{"member": "AlN", "note": "The bare film that its change counts from is only metastable, 0.69 J/m² over one that has left the phase, in r²SCAN+rVV10.", "r²SCAN+rVV10": -1.6, "r²SCAN": -1.61, "PBEsol": -1.56, "LDA": -1.55}, {"member": "GaN", "r²SCAN+rVV10": -0.86, "r²SCAN": -0.88, "PBEsol": -0.85, "LDA": -0.85}, {"member": "ZnO", "note": "Its faces have over 11 μC/cm² of uncancelled charge. The gap of the film is closed in r²SCAN+rVV10, so electrons may have moved between its faces or into empty states. Its k-mesh is then too coarse, so its energies and the vacuum's step are unsure, and no band edge is given. The bare film that its change counts from is only metastable, 0.14 J/m² over one that has left the phase, in r²SCAN+rVV10.", "r²SCAN+rVV10": -2.04, "r²SCAN": -2.24, "PBEsol": -2.07, "LDA": -1.91}], "agreement": {"margin": 0.05, "all methods": {"on_each_member's_sign": {"agree": 3, "disagree": 0}, "on_each_pair's_order": {"agree": 3, "disagree": 0}}, "r²SCAN against r²SCAN+rVV10": {"on_each_member's_sign": {"agree": 3, "disagree": 0}, "on_each_pair's_order": {"agree": 3, "disagree": 0}, "mean_difference": -0.0767, "mean_absolute_difference_as_percent_of_the_mean_size": 5.1, "mean_absolute_difference_in_changes_between_members_as_percent_of_their_mean_size": 16.1}, "PBEsol against r²SCAN+rVV10": {"on_each_member's_sign": {"agree": 3, "disagree": 0}, "on_each_pair's_order": {"agree": 3, "disagree": 0}, "mean_difference": 0.00667, "mean_absolute_difference_as_percent_of_the_mean_size": 1.8, "mean_absolute_difference_in_changes_between_members_as_percent_of_their_mean_size": 5.9}, "LDA against r²SCAN+rVV10": {"on_each_member's_sign": {"agree": 3, "disagree": 0}, "on_each_pair's_order": {"agree": 3, "disagree": 0}, "mean_difference": 0.0633, "mean_absolute_difference_as_percent_of_the_mean_size": 4.2, "mean_absolute_difference_in_changes_between_members_as_percent_of_their_mean_size": 10.2}}}, {"quantity": "the polar shift in the film's middle, as a percentage of the crystal's", "methods_and_checks": ["Single points, in VASP unless another code is named, on r²SCAN+rVV10 structures that the learned potential PET-MAD searched, at 0 K with static nuclei. One-shot HSE06 is HSE06's energy and levels on r²SCAN+rVV10's orbitals, without self-consistency. It hasn't been checked against measurements. A search with twice the effort, from another seed, found a lower form, by over 0.02 J/m², in 3 of 34 films with an ending or moved ions that keep their phase. The largest gain was 0.09 J/m², or 8% of their mean surface energy. The records give the forms so found, but a film with no such start may have missed as much. With hydrogen on the faces, the levels depend on which of several nearly tied arrangements is lowest. In 33 of our first 94 watered films with several forms, those within 0.1 eV of each other differed by over 0.5 eV in the vacuum's step, and by up to 1.9 eV, or 30% of an ionisation energy."], "members": [{"member": "AlN", "note": "The bare film that its change counts from is only metastable, 0.69 J/m² over one that has left the phase, in r²SCAN+rVV10.", "r²SCAN+rVV10": 105.0}, {"member": "GaN", "r²SCAN+rVV10": 101.0}, {"member": "ZnO", "note": "Its faces have over 11 μC/cm² of uncancelled charge. The gap of the film is closed in r²SCAN+rVV10, so electrons may have moved between its faces or into empty states. Its k-mesh is then too coarse, so its energies and the vacuum's step are unsure, and no band edge is given. The bare film that its change counts from is only metastable, 0.14 J/m² over one that has left the phase, in r²SCAN+rVV10.", "r²SCAN+rVV10": 117.0}]}]}